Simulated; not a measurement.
{"formula": "Ti4SnSb", "space_group": "I4mm", "property": "plasma frequency and Fermi velocity", "method": {"name": "r²SCAN", "program": "The DFT code and BoltzTraP2 26.3.1", "known_error": "In our tests on 28 metals, its plasma frequencies missed the measured ones by 13% in the median and were mostly too high, most of all in the magnets Fe and FeSn, at 1.7 and 2.6 times the measured."}, "notes": ["BoltzTraP2 interpolated the bands from 2769 irreducible k-points. The sums over the Fermi surface are at 300 K, without spin–orbit coupling, averaged over magnetic domains. The plasma frequency is Drude's, unscreened. All electrons are taken to have one mean free path λ, which isn't calculated. Correlations that make electrons heavier are left out.", "These are the figures of the magnetic order that is given, and can change much with that order.", "The remaining notes are on the crystal's structure and ground state.", "r²SCAN can give a metal moments that are too large, or that the real one lacks, and can choose the wrong order."], "caution": "The crystal's structure or ground state is in some doubt; see the notes after the results.", "values": {"plasma_frequency_eV": 1.97, "rms_fermi_velocity_1e5_m_per_s": 2.34, "resistivity_times_mean_free_path_1e-16_ohm_m2": 31.5, "lowest_plasma_frequency_eV": 1.92, "highest_plasma_frequency_eV": 2.06, "resistivity_times_mean_free_path_along_best_axis_1e-16_ohm_m2": 28.7, "resistivity_times_mean_free_path_along_worst_axis_1e-16_ohm_m2": 33.0}, "structure": {"cell": {"a": 3.923, "c": 14.84}, "sites": [["Ti", "2a", 0, 0, 0], ["Ti", "2a", 0, 0, 0.3418], ["Ti", "4b", 0, 0.5, 0.1702], ["Sn", "2a", 0, 0, 0.8122], ["Sb", "2a", 0, 0, 0.5296]], "relaxed_in": "r²SCAN", "starting_structure": "a calculated one, made by putting other elements into a structure from the Materials Project or the Crystallography Open Database and relaxing it with the learned potential PET-OMat"}, "ground_state": {"method": "r²SCAN", "program": "dft", "energy_above_hull_meV_per_atom": 21, "magnetic_order": "antiferromagnetic"}, "notes_on_the_results": {"notes": ["The plasma frequency is 1.92 eV in the ab plane and 2.06 along c, with a root mean square of 1.97. On their own k-mesh, these sums have 0.51 states per eV and atom at the Fermi level.", "The resistivity times λ is 33.0 × 10⁻¹⁶ Ω m² in the ab plane and 28.7 along c, with a harmonic mean of 31.5.", "The remaining notes are on the crystal's structure and ground state.", "In its magnetic order, a distortion shifts atoms by up to 0.03 Å, which is averaged out in the structure that is given."]}, "run_times": {"this_property": ["r²SCAN single point with band energies, 17 runs (24 atoms, 200 k-points, spin-polarised): from 2.5 min (bands at 56 k-points) to 8.5 min (bands at 395 k-points) on 16 vCPUs, summing to 1.8 h.", "BoltzTraP2, band interpolation and Boltzmann transport, 5 runs (24 atoms): from 5 s (26 bands, 56 irreducible k-points) to 72 s (28 bands, 2,769 irreducible k-points) on 4 vCPUs (AMD EPYC), summing to 1.7 min.", "Together these used 29 vCPU-hours."]}}